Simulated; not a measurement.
{"conductor": "Ag (fcc)", "boundary": "Σ9 (221)[1-10] symmetric tilt boundary", "disorientation_deg": 38.9, "series": ["The resistance of grain boundaries in Ag (fcc): symmetric tilt about [1-10]", "The resistance of grain boundaries in Ag (fcc): the misorientation of the (114) twin, on other planes through [1-10]", "The resistance of the Σ9 (221)[1-10] symmetric tilt boundary in cubic conductors"], "method": "Landauer transmission at zero bias between two semi-infinite perfect crystals, from plane-wave PAW DFT in our DFT code, in r²SCAN, PBEsol and LAK (the meta-GGA of Lebeda, Aschebrock and Kümmel), all on one structure. The junction's potential comes from a slab of 72 atoms, with about 15 Å or more of each crystal, k-points that span 38 Å or more, a Gaussian smearing of 0.1 eV and no search for lower electronic states. Each crystal's potential comes from a bulk run of its own. The plane waves fade out smoothly around 420 eV in r²SCAN, 330 eV in PBEsol and 570 eV in LAK. The conductance per area, G, is averaged over the electrons' energies at 300 K, with the atoms at rest, and is summed over 775 inequivalent k-points in r²SCAN, which the program refined. With G₁ and G₂ the perfect crystals' ballistic conductances, the specific resistance is 1/G − (1/G₁ + 1/G₂)/2, a formula that takes the arriving electrons' directions to be randomised. 1 fΩ m² is 10⁻¹⁵ Ω m². In r²SCAN, PBEsol and LAK we left out the program's second self-consistent run, at 300 K and on refined k-points.", "structure_found_by": "The clean boundary is flat, ordered and at 0 K. 3,319 trials on interatomic potentials, ranked by the learned potential PET-MAD, proposed its forms. r²SCAN relaxed the best in a periodic bicrystal, whose boundaries are about 14 Å apart, and this is the lowest that ended soundly, or the simplest that ties with it. It was then set between two perfect crystals at r²SCAN's lattice, which were held at the offset of that bicrystal's grains, and r²SCAN relaxed the 19 Å between them again, in a slab with about 7 Å or more of each.", "tests": "On 15 ordered grain boundaries in 11 conductors, 25 Å of each crystal in the slab changed the resistance by at most 0.5%. Relaxing a region about 10 Å thicker around each of those boundaries changed its resistance by at most 2%. As a second code, SIESTA with TBtrans repeated 200 of our smaller ordered boundaries in PBEsol, on the same structures and by the same formula. Of those, 95 had a guest, and 183 were drawn at random. It gave no result on 2 more. Our DFT code's whole resistance differed from SIESTA's by a median 1.3%, and by at most 20%.", "lab_check": "This method missed its lab check. As a share of what measured polycrystals show for each boundary crossed, which is itself uncertain by up to twofold, the median resistance of clean coincidence boundaries was about 90% in Al, 20% in Cu and 20% in Ni. Against less certain measurements it was about 50% in Au and 80% in Mo. Aluminium's coherent twin resisted 9 times as much as in its one measurement, in each of two programs. Earlier studies by this method missed too, as real boundaries in bulk metals resisted more than the calculated ones.", "results": {"r²SCAN": {"specific_resistance_fOhm_m2": 0.249, "conductance_per_fOhm_m2": 0.7234, "perfect_crystal's_ballistic_conductance_per_fOhm_m2": 0.882, "percent_of_channels_reflected": 18.0, "program's_estimate_of_the_k_sum's_error_in_the_conductance_percent": 0.3}, "PBEsol": {"specific_resistance_fOhm_m2": 0.265, "conductance_per_fOhm_m2": 0.7123, "perfect_crystal's_ballistic_conductance_per_fOhm_m2": 0.878, "percent_of_channels_reflected": 18.9, "program's_estimate_of_the_k_sum's_error_in_the_conductance_percent": 0.3}, "LAK": {"specific_resistance_fOhm_m2": 0.236, "conductance_per_fOhm_m2": 0.7311, "perfect_crystal's_ballistic_conductance_per_fOhm_m2": 0.884, "percent_of_channels_reflected": 17.3, "program's_estimate_of_the_k_sum's_error_in_the_conductance_percent": 0.2}}, "range_across_methods_as_percent_of_their_mean": 11.5, "resistivity_that_one_such_boundary_across_a_line_every_10_nm_would_add_uOhm_cm": {"r²SCAN": 2.49, "PBEsol": 2.65, "LAK": 2.36}, "copper_calculated_likewise": {"boundary": "Σ9 (221)[1-10] symmetric tilt boundary", "specific_resistance_fOhm_m2": {"r²SCAN": 0.248, "PBEsol": 0.245, "LAK": 0.253}, "this_boundary's_over_that": {"r²SCAN": 1.0, "PBEsol": 1.1, "LAK": 0.93}}, "the_boundary": {"about": "In r²SCAN, for the clean boundary in the periodic bicrystal. A bond joins atoms within 3.5 Å. An atom is disturbed if its neighbours lie, as a root mean square, over a tenth of the shortest bond from their places in either grain.", "lattice_constants_A": [4.105, 4.105, 4.105], "energy_J_m2": 0.464, "excess_volume_A3_per_A2": 0.3, "repeat's_area_A2": 25.3, "the_boundary's_plane_is": "a glide plane", "disturbed_atoms_per_nm2": 31.6, "net_bonds_missing_per_nm2": 23.7, "shortest_distances_A": {"bicrystal": {"Ag–Ag": 2.72}, "bulk": {"Ag–Ag": 2.9}}}, "its_electrons": {"method": "r²SCAN", "percent_reflected_at_0.15_eV_below_the_Fermi_level_at_it_and_0.15_eV_above": [17, 18, 19], "least_and_most_Bader_charge_e": {"between_the_crystals": {"Ag": [-0.03, 0.01]}, "in_the_lower_crystal": {"Ag": 0.0}}}, "structure": {"repeat_in_the_plane_A": [[2.9027, 0.0, 0.0], [0.0, 8.7081, 0.0]], "lower_crystal": {"fills_the_heights_below_A": 4.258, "vectors_A": [[-2.9027, 0.0, 0.0], [0.0, -8.7081, 0.0], [1.4514, 2.4189, 0.6842]], "atoms_A": [["Ag", 0.0, 5.322, 6.652]]}, "atoms_between_A": [["Ag", 1.451, 6.776, 4.595], ["Ag", 0.0, 0.479, 5.279], ["Ag", 1.451, 2.897, 5.96], ["Ag", 0.0, 5.327, 6.639], ["Ag", 1.451, 7.735, 7.341], ["Ag", 0.0, 1.441, 8.013], ["Ag", 1.451, 3.881, 8.677], ["Ag", 0.0, 6.287, 9.4], ["Ag", 1.451, 8.688, 10.077], ["Ag", 0.0, 2.431, 10.693], ["Ag", 1.451, 4.866, 11.445], ["Ag", 0.0, 7.228, 12.185], ["Ag", 1.451, 1.001, 12.765], ["Ag", 0.0, 3.35, 13.371], ["Ag", 1.451, 7.704, 14.606], ["Ag", 0.0, 5.355, 15.212], ["Ag", 1.451, 2.874, 15.792], ["Ag", 0.0, 0.512, 16.532], ["Ag", 1.451, 6.785, 17.284], ["Ag", 0.0, 4.334, 17.9], ["Ag", 1.451, 1.933, 18.577], ["Ag", 0.0, 8.235, 19.3], ["Ag", 1.451, 5.795, 19.965], ["Ag", 0.0, 3.381, 20.637], ["Ag", 1.451, 0.973, 21.338], ["Ag", 0.0, 7.251, 22.017], ["Ag", 1.451, 4.833, 22.699], ["Ag", 0.0, 2.422, 23.383]], "upper_crystal": {"fills_the_heights_above_A": 23.72, "vectors_A": [[2.9027, 0.0, 0.0], [0.0, 8.7081, 0.0], [-1.4514, -2.4189, 0.6842]], "atoms_A": [["Ag", 0.0, 3.386, 20.641]]}}, "run_times": ["r²SCAN relaxation between two leads, in our DFT code (48 atoms): 85 s on 16 vCPUs (Intel Xeon Platinum 8488C).", "r²SCAN transmission in our DFT code (72 atoms): 927 s on 16 vCPUs (Intel Xeon 6975P-C).", "PBEsol transmission in our DFT code (72 atoms): 329 s on 16 vCPUs (AMD EPYC).", "LAK transmission in our DFT code (72 atoms): 1,190 s on 16 vCPUs (Intel Xeon)."]}